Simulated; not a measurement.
{"material": "ZrNi₃ on Si(110)", "family": "metallic compounds on silicon and germanium", "design": {"semiconductor": "Si", "face": "(110)", "contact": "ZrNi3"}, "name": "ZrNi₃ on Si(110)", "semiconductor": "Si", "semiconductor_face": "(110)", "contact": "ZrNi3", "contact_structure": "relaxed from COD 1523228", "contact_space_group": "P6_3/mmc", "spin": "none, so any magnetic order is left out", "terminating_element": null, "segregated_element": null, "method": "Periodic cells of alternating semiconductor and contact, each with two interfaces and its own orientation of the contact, which takes the strain. The learned potential PET-MAD chose each cell's endings and arrangement. Our DFT code then relaxed all but the semiconductor's middle in r²SCAN (PAW, 480 eV). A barrier joins r²SCAN's Fermi level to the bulk's HSE06 band edges through the electrostatic potential in that middle, with spin–orbit coupling in the valence edge. It and the interface energy are means of the cell's two interfaces. The interface energy is against the bulk semiconductor and the strained contact, whose strain energy is the learned potential's, at the chemical potentials given, which are in the middle of any range that is left free, and against the pure element for any added atoms. That with no reservoir has each cell at the potentials that favour it least, of those that the two crystals allow. A relaxation has settled once its forces are under 0.12 eV/Å and the next step promises under 0.03 eV, or once they are under 0.35 eV/Å and two steps have gained under 0.03 eV.", "check_against_measurements": {"summary": "This method failed its comparison with measurements on such contacts. Against published barriers of 12 compound contacts on Si and Ge, half of them sputtered nitrides and most with one reading, it was 0.30 eV off (root mean square). The difference between two contacts was 0.36 eV off, which is worse than the 0.26 eV of predicting none, and had the right sign in only 7 of 18 pairs that differ by 0.2 eV or more. Three of the nitrides, including the worst miss, had an amorphous layer at the interface, which the calculation lacks, but it fails without them too. SiGe and interface energies are unchecked. So these values are this method's, and aren't known to be a real contact's.", "properties": {}}, "notes": ["every interface is clean and at 0 K; the search lets the outer 3 to 4 Å of each crystal mix, which for a reactive metal can take up most or all of the contact, as that may be only 11 Å thick", "the search is short and can miss the lowest arrangement, and the barriers have no image lowering or band bending", "the k-mesh is shifted to leave out the zone's centre, so states at a band's very edge aren't sampled; a negative barrier means that the Fermi level lies in the band, and its size is rough", "VASP supplied the band edges' small steps from the k-mesh to the true extrema, and the spin–orbit shift"], "caution": "Some of these results are doubtful; see the notes after them.", "electron_barrier_eV": 0.53, "hole_barrier_eV": 0.59, "hse06_band_gap_eV": 1.12, "interface_energy_J_per_m2": -0.44, "interface_energy_with_no_reservoir_J_per_m2": -0.16, "values_are": "means over the cells", "cells_without_a_result": 0, "barrier_standard_error_eV": 0.14, "barrier_standard_error_is": "from the 0.14 eV by which such a contact's cells usually scatter", "chemical_potentials_against_the_elements_eV": {"Si": 0.0, "Zr": -0.89, "Ni": -0.3}, "cells": [{"contact_face": "(10-10)", "contact_strains_percent": [-0.8, -6.2], "area_angstrom2": 83.7, "formula": "Ni82Si113Zr24", "electron_barrier_eV": 0.53, "hole_barrier_eV": 0.59, "interface_energy_J_per_m2": -0.44, "rough_electron_barriers_at_the_semiconductors_upper_and_lower_faces_from_the_field_in_its_middle_eV": [0.43, 0.64], "k_mesh": [4, 2, 1], "largest_force_eV_per_angstrom": 0.079, "relaxation_settled": true, "thickest_mixed_layer_angstrom": 4.3, "contact_atoms": 106, "contact_atoms_over_3.6_angstrom_from_the_semiconductors": 52, "structure_from_the_learned_potential": {"lattice_angstrom": [[3.846, 5.44, 0.0], [-11.539, 5.44, 0.0], [0.155, 0.966, 41.441]], "species": ["Ni", "Ni", "Ni", "Zr", "Zr", "Ni", "Zr", "Zr", "Zr", "Zr", "Zr", "Ni", "Zr", "Ni", "Ni", "Si", "Ni", "Si", "Ni", "Ni", "Ni", "Ni", "Si", "Si", "Ni", "Si", "Si", "Ni", "Si", "Ni", "Ni", "Ni", "Si", "Si", "Si", "Ni", "Si", "Si", "Si", "Si", "Si", "Si", "Si", "Si", "Si", "Si", "Si", "Si", "Si", "Si", "Si", "Si", "Si", "Si", "Si", "Si", "Si", "Si", "Si", "Si", "Si", "Si", "Si", "Si", "Si", "Si", "Si", "Si", "Si", "Si", "Si", "Si", "Si", "Si", "Si", "Si", "Si", "Si", "Si", "Si", "Si", "Si", "Si", "Si", "Si", "Si", "Si", "Si", "Si", "Si", "Si", "Si", "Si", "Si", "Si", "Si", "Si", "Si", "Si", "Si", "Si", "Si", "Si", "Si", "Si", "Si", "Si", "Si", "Si", "Si", "Si", "Si", "Si", "Si", "Si", "Si", "Si", "Si", "Si", "Si", "Si", "Si", "Si", "Si", "Si", "Si", "Si", "Si", "Si", "Si", "Ni", "Ni", "Ni", "Ni", "Ni", "Si", "Ni", "Ni", "Ni", "Ni", "Si", "Si", "Ni", "Si", "Si", "Si", "Si", "Ni", "Zr", "Zr", "Ni", "Si", "Ni", "Ni", "Ni", "Ni", "Ni", "Ni", "Zr", "Zr", "Ni", "Ni", "Si", "Zr", "Zr", "Zr", "Zr", "Ni", "Ni", "Ni", "Ni", "Ni", "Ni", "Ni", "Ni", "Ni", "Ni", "Ni", "Ni", "Ni", "Ni", "Ni", "Ni", "Ni", "Ni", "Ni", "Ni", "Ni", "Ni", "Ni", "Ni", "Zr", "Zr", "Zr", "Zr", "Zr", "Zr", "Zr", "Zr", "Ni", "Ni", "Ni", "Ni", "Ni", "Ni", "Ni", "Ni", "Ni", "Ni", "Ni", "Ni", "Ni", "Ni", "Ni", "Ni", "Ni", "Ni", "Ni", "Ni"], "cartesian_positions_angstrom": [[-1.683, 6.834, -17.775], [-7.383, 9.529, -17.745], [-6.485, 5.462, -17.633], [-3.106, 1.979, -17.368], [-8.819, 4.689, -17.433], [-0.658, 2.761, -17.338], [-4.124, 6.22, -17.317], [1.784, 3.395, -17.167], [-6.968, 7.656, -15.978], [-1.24, 5.21, -15.862], [0.213, 0.592, -15.873], [-3.549, 4.028, -15.858], [-6.199, 3.016, -15.79], [1.464, 5.557, -15.457], [-5.755, 5.462, -15.27], [-1.668, 2.479, -15.045], [0.414, 3.304, -14.81], [-8.11, 5.104, -14.828], [-4.888, 8.378, -14.683], [-3.594, 6.226, -14.596], [-9.186, 7.136, -14.488], [-3.758, 1.94, -14.424], [2.752, 3.965, -14.394], [-4.471, 4.118, -13.808], [-10.295, 4.993, -13.608], [0.217, 5.248, -13.423], [-1.84, 6.719, -13.402], [-2.233, 4.228, -13.372], [-5.551, 6.654, -13.322], [-1.447, 0.761, -13.232], [-6.619, 4.54, -13.138], [-7.295, 8.195, -13.09], [0.542, 1.686, -13.081], [-8.287, 6.158, -12.585], [-8.073, 9.973, -11.84], [-9.412, 8.026, -11.791], [-1.71, 2.466, -11.676], [-5.72, 2.777, -11.583], [-3.633, 3.926, -11.508], [-5.76, 8.117, -11.483], [0.252, 3.886, -11.472], [-7.787, 4.116, -11.284], [-9.619, 6.929, -9.798], [-3.819, 5.433, -9.673], [-11.498, 5.475, -9.681], [-1.914, 6.812, -9.644], [0.03, 5.424, -9.649], [-1.898, 1.351, -9.6], [-5.781, 6.765, -9.568], [-7.751, 5.501, -9.434], [-9.62, 8.179, -7.769], [-7.678, 9.526, -7.757], [-5.757, 2.722, -7.699], [-3.834, 4.091, -7.716], [-1.914, 2.735, -7.697], [0.003, 4.104, -7.698], [-5.764, 8.148, -7.664], [-7.695, 4.065, -7.605], [-5.769, 6.79, -5.75], [-1.913, 6.801, -5.772], [-9.621, 6.824, -5.809], [-1.914, 1.364, -5.777], [-7.703, 5.456, -5.73], [-3.841, 5.44, -5.775], [-11.532, 5.434, -5.8], [0.008, 5.444, -5.765], [-7.693, 4.08, -3.846], [-3.846, 4.08, -3.846], [-7.693, 9.519, -3.846], [0.0, 4.08, -3.846], [-5.77, 8.159, -3.846], [-5.77, 2.72, -3.846], [-9.616, 8.159, -3.846], [-1.923, 2.72, -3.846], [-5.77, 6.8, -1.923], [-1.923, 6.8, -1.923], [-9.616, 6.8, -1.923], [-1.923, 1.36, -1.923], [-7.693, 5.44, -1.923], [-3.846, 5.44, -1.923], [-11.539, 5.44, -1.923], [0.0, 5.44, -1.923], [-7.693, 4.08, 0.0], [-3.846, 4.08, 0.0], [-7.693, 9.519, 0.0], [0.0, 4.08, 0.0], [-5.77, 8.159, 0.0], [-5.77, 2.72, 0.0], [-9.616, 8.159, 0.0], [-1.923, 2.72, 0.0], [-5.77, 6.8, 1.923], [-1.923, 6.8, 1.923], [-9.616, 6.8, 1.923], [-1.923, 1.36, 1.923], [-7.693, 5.44, 1.923], [-3.846, 5.44, 1.923], [-11.539, 5.44, 1.923], [0.0, 5.44, 1.923], [-7.693, 4.08, 3.846], [-3.846, 4.08, 3.846], [-7.693, 9.519, 3.846], [0.0, 4.08, 3.846], [-5.77, 8.159, 3.846], [-5.77, 2.72, 3.846], [-9.616, 8.159, 3.846], [-1.923, 2.72, 3.846], [-5.788, 6.803, 5.774], [-1.91, 6.776, 5.742], [-9.631, 6.788, 5.77], [-1.916, 1.359, 5.776], [-7.7, 5.454, 5.75], [-3.854, 5.462, 5.724], [-11.549, 5.435, 5.793], [0.013, 5.426, 5.811], [-3.849, 4.028, 7.565], [-7.706, 4.043, 7.613], [-1.884, 2.765, 7.676], [-1.931, 8.135, 7.639], [-5.807, 8.174, 7.685], [1.918, 2.69, 7.695], [-7.743, 9.528, 7.732], [0.049, 4.11, 7.794], [-3.945, 5.394, 9.406], [-1.843, 6.766, 9.559], [-1.963, 1.642, 9.708], [-7.738, 4.882, 9.775], [-5.583, 7.188, 9.814], [-9.543, 7.192, 9.836], [0.026, 5.383, 9.829], [-7.978, 10.452, 9.916], [-5.708, 5.228, 10.885], [-9.75, 5.269, 11.005], [0.026, 1.608, 11.04], [-7.676, 6.716, 11.07], [-4.55, 8.698, 11.199], [-6.096, 3.05, 11.158], [-3.474, 6.574, 11.248], [-8.983, 8.78, 11.36], [-3.909, 2.041, 11.372], [1.746, 5.611, 11.397], [-6.717, 8.651, 11.464], [-3.591, 4.329, 11.61], [-1.414, 5.14, 11.751], [-1.76, 2.745, 11.922], [0.447, 3.849, 12.009], [-7.796, 10.464, 12.574], [-7.513, 4.965, 12.651], [-5.213, 3.998, 13.059], [-9.818, 6.916, 13.231], [-5.558, 6.726, 13.183], [-3.451, 8.22, 13.351], [-1.559, 7.078, 13.257], [-5.591, 9.521, 13.4], [0.311, 5.944, 13.428], [-7.717, 8.234, 13.51], [-1.138, 1.318, 13.554], [-3.171, 5.494, 13.656], [-0.698, 3.718, 13.972], [-3.157, 2.943, 14.51], [1.874, 4.359, 14.601], [-7.971, 5.907, 14.686], [-7.2, 10.565, 14.77], [-3.724, 7.069, 15.219], [-5.834, 4.346, 15.71], [-6.712, 8.27, 15.95], [-0.111, 1.823, 15.993], [-1.063, 5.736, 15.857], [-4.358, 9.177, 16.05], [-9.153, 7.671, 16.096], [1.352, 6.419, 16.207], [-3.452, 5.041, 16.265], [-5.023, 6.716, 17.026], [-9.825, 5.391, 16.85], [0.74, 4.094, 16.954], [-4.13, 2.711, 16.948], [-7.524, 5.99, 16.991], [3.071, 4.699, 16.905], [-1.837, 3.378, 16.933], [-2.698, 7.462, 17.094], [-4.586, 4.698, 18.375], [-5.49, 8.814, 18.295], [1.226, 2.031, 18.282], [0.219, 6.087, 18.327], [-7.044, 4.023, 18.33], [-8.023, 8.105, 18.3], [-1.326, 1.32, 18.322], [-2.261, 5.359, 18.375], [-3.887, 7.075, 19.158], [-8.706, 5.739, 19.049], [1.886, 4.396, 19.038], [-2.931, 3.011, 19.063], [-6.3, 6.421, 19.313], [-7.252, 10.53, 19.239], [-0.519, 3.692, 19.354], [-1.468, 7.749, 19.375], [-3.387, 5.009, 20.798], [-4.368, 9.152, 20.714], [-9.202, 7.798, 20.708], [1.399, 6.417, 20.772], [-5.793, 4.384, 20.988], [-6.795, 8.475, 20.898], [-0.062, 1.662, 21.033], [-0.996, 5.708, 21.098], [-2.682, 7.426, 21.666], [-7.45, 6.106, 21.672], [3.11, 4.74, 21.676], [-1.624, 3.367, 21.849], [-5.145, 6.739, 21.698], [-9.948, 5.399, 21.621], [0.646, 4.02, 21.84], [-4.164, 2.653, 21.697], [-2.184, 5.418, 23.225], [-6.952, 4.067, 23.058], [-7.947, 8.148, 23.04], [-1.171, 1.304, 23.212], [-4.667, 4.724, 23.196], [-5.669, 8.774, 23.007], [1.117, 1.985, 23.119], [0.159, 6.023, 23.198]]}, "structure_relaxed_in_r2scan": {"lattice_angstrom": [[3.846, 5.44, 0.0], [-11.539, 5.44, 0.0], [0.202, 1.119, 41.372]], "species": ["Ni", "Ni", "Ni", "Zr", "Zr", "Ni", "Zr", "Zr", "Zr", "Zr", "Zr", "Ni", "Zr", "Ni", "Ni", "Si", "Ni", "Si", "Ni", "Ni", "Ni", "Ni", "Si", "Si", "Ni", "Si", "Si", "Ni", "Si", "Ni", "Ni", "Ni", "Si", "Si", "Si", "Ni", "Si", "Si", "Si", "Si", "Si", "Si", "Si", "Si", "Si", "Si", "Si", "Si", "Si", "Si", "Si", "Si", "Si", "Si", "Si", "Si", "Si", "Si", "Si", "Si", "Si", "Si", "Si", "Si", "Si", "Si", "Si", "Si", "Si", "Si", "Si", "Si", "Si", "Si", "Si", "Si", "Si", "Si", "Si", "Si", "Si", "Si", "Si", "Si", "Si", "Si", "Si", "Si", "Si", "Si", "Si", "Si", "Si", "Si", "Si", "Si", "Si", "Si", "Si", "Si", "Si", "Si", "Si", "Si", "Si", "Si", "Si", "Si", "Si", "Si", "Si", "Si", "Si", "Si", "Si", "Si", "Si", "Si", "Si", "Si", "Si", "Si", "Si", "Si", "Si", "Si", "Si", "Si", "Si", "Si", "Ni", "Ni", "Ni", "Ni", "Ni", "Si", "Ni", "Ni", "Ni", "Ni", "Si", "Si", "Ni", "Si", "Si", "Si", "Si", "Ni", "Zr", "Zr", "Ni", "Si", "Ni", "Ni", "Ni", "Ni", "Ni", "Ni", "Zr", "Zr", "Ni", "Ni", "Si", "Zr", "Zr", "Zr", "Zr", "Ni", "Ni", "Ni", "Ni", "Ni", "Ni", "Ni", "Ni", "Ni", "Ni", "Ni", "Ni", "Ni", "Ni", "Ni", "Ni", "Ni", "Ni", "Ni", "Ni", "Ni", "Ni", "Ni", "Ni", "Zr", "Zr", "Zr", "Zr", "Zr", "Zr", "Zr", "Zr", "Ni", "Ni", "Ni", "Ni", "Ni", "Ni", "Ni", "Ni", "Ni", "Ni", "Ni", "Ni", "Ni", "Ni", "Ni", "Ni", "Ni", "Ni", "Ni", "Ni"], "cartesian_positions_angstrom": [[-1.711, 6.679, -17.788], [-7.444, 9.353, -17.67], [-6.515, 5.321, -17.572], [-3.162, 1.838, -17.379], [-8.849, 4.537, -17.4], [-0.722, 2.563, -17.378], [-4.15, 6.111, -17.286], [1.68, 3.183, -17.055], [-7.011, 7.511, -15.909], [-1.212, 5.091, -15.849], [0.244, 0.296, -15.739], [-3.51, 3.936, -15.902], [-6.116, 2.923, -15.861], [1.47, 5.407, -15.377], [-5.698, 5.344, -15.209], [-1.594, 2.394, -15.18], [0.311, 3.068, -14.052], [-8.0, 4.933, -14.807], [-4.825, 8.222, -14.833], [-3.524, 6.113, -14.574], [-9.21, 6.902, -14.474], [-3.704, 1.882, -14.47], [2.528, 3.747, -14.315], [-4.378, 4.006, -13.834], [-9.484, 4.588, -13.019], [0.291, 5.322, -13.356], [-1.789, 6.715, -13.409], [-2.11, 4.138, -13.304], [-5.516, 6.645, -13.324], [-1.457, 1.041, -13.286], [-6.5, 4.498, -13.067], [-7.299, 8.251, -13.164], [0.738, 1.07, -12.876], [-8.047, 6.272, -12.534], [-8.04, 10.044, -11.888], [-9.512, 8.093, -11.921], [-1.769, 2.522, -11.572], [-5.727, 2.721, -11.556], [-3.69, 3.934, -11.483], [-5.686, 8.096, -11.537], [0.163, 3.908, -11.449], [-7.77, 4.151, -11.277], [-9.674, 6.998, -9.85], [-3.882, 5.468, -9.674], [-11.515, 5.483, -9.684], [-1.966, 6.825, -9.604], [-0.016, 5.454, -9.63], [-1.926, 1.344, -9.555], [-5.821, 6.835, -9.567], [-7.804, 5.583, -9.46], [-9.644, 8.206, -7.791], [-7.701, 9.55, -7.752], [-5.792, 2.751, -7.689], [-3.864, 4.109, -7.726], [-1.941, 2.754, -7.685], [-0.024, 4.123, -7.689], [-5.783, 8.191, -7.66], [-7.719, 4.116, -7.627], [-5.777, 6.808, -5.76], [-1.935, 6.815, -5.772], [-9.633, 6.841, -5.824], [-1.928, 1.374, -5.774], [-7.713, 5.473, -5.733], [-3.858, 5.446, -5.78], [-11.545, 5.447, -5.797], [-0.01, 5.46, -5.761], [-7.693, 4.08, -3.846], [-3.846, 4.08, -3.846], [-7.693, 9.519, -3.846], [0.0, 4.08, -3.846], [-5.77, 8.159, -3.846], [-5.77, 2.72, -3.846], [-9.616, 8.159, -3.846], [-1.923, 2.72, -3.846], [-5.77, 6.8, -1.923], [-1.923, 6.8, -1.923], [-9.616, 6.8, -1.923], [-1.923, 1.36, -1.923], [-7.693, 5.44, -1.923], [-3.846, 5.44, -1.923], [-11.539, 5.44, -1.923], [0.0, 5.44, -1.923], [-7.693, 4.08, 0.0], [-3.846, 4.08, 0.0], [-7.693, 9.519, 0.0], [0.0, 4.08, 0.0], [-5.77, 8.159, 0.0], [-5.77, 2.72, 0.0], [-9.616, 8.159, 0.0], [-1.923, 2.72, 0.0], [-5.77, 6.8, 1.923], [-1.923, 6.8, 1.923], [-9.616, 6.8, 1.923], [-1.923, 1.36, 1.923], [-7.693, 5.44, 1.923], [-3.846, 5.44, 1.923], [-11.539, 5.44, 1.923], [0.0, 5.44, 1.923], [-7.693, 4.08, 3.846], [-3.846, 4.08, 3.846], [-7.693, 9.519, 3.846], [0.0, 4.08, 3.846], [-5.77, 8.159, 3.846], [-5.77, 2.72, 3.846], [-9.616, 8.159, 3.846], [-1.923, 2.72, 3.846], [-5.786, 6.809, 5.776], [-1.907, 6.786, 5.749], [-9.638, 6.796, 5.767], [-1.923, 1.36, 5.775], [-7.708, 5.465, 5.742], [-3.85, 5.465, 5.732], [-11.554, 5.436, 5.786], [0.012, 5.419, 5.818], [-3.848, 4.056, 7.588], [-7.723, 4.089, 7.622], [-1.898, 2.759, 7.675], [-1.95, 8.182, 7.623], [-5.814, 8.184, 7.686], [1.915, 2.674, 7.712], [-7.755, 9.54, 7.728], [0.038, 4.101, 7.805], [-3.86, 5.5, 9.387], [-1.84, 6.809, 9.512], [-2.042, 1.659, 9.72], [-7.658, 4.876, 9.812], [-5.58, 7.19, 9.805], [-9.555, 7.172, 9.866], [-0.018, 5.407, 9.817], [-7.967, 10.446, 9.925], [-5.612, 5.27, 10.87], [-9.738, 5.243, 11.011], [0.003, 1.579, 11.018], [-7.665, 6.691, 11.101], [-4.533, 8.677, 11.204], [-6.096, 3.115, 11.092], [-3.328, 6.577, 11.364], [-8.962, 8.783, 11.336], [-3.885, 2.061, 11.354], [1.73, 5.6, 11.36], [-6.702, 8.635, 11.471], [-3.546, 4.325, 11.569], [-1.355, 5.061, 11.818], [-1.728, 2.718, 11.95], [0.49, 3.81, 12.075], [-7.819, 10.455, 12.575], [-7.46, 4.943, 12.705], [-5.184, 3.982, 13.022], [-9.829, 6.906, 13.196], [-5.535, 6.732, 13.168], [-3.406, 8.208, 13.373], [-1.536, 7.036, 13.174], [-5.558, 9.511, 13.4], [0.345, 5.929, 13.455], [-7.72, 8.237, 13.486], [-1.161, 1.271, 13.6], [-3.166, 5.476, 13.672], [-0.648, 3.654, 14.053], [-3.152, 2.921, 14.495], [1.881, 4.296, 14.641], [-7.995, 5.962, 14.692], [-7.184, 10.546, 14.75], [-3.703, 7.04, 15.202], [-5.834, 4.352, 15.683], [-6.763, 8.273, 15.964], [-0.093, 1.76, 16.013], [-1.052, 5.738, 15.847], [-4.378, 9.153, 15.906], [-9.18, 7.674, 16.187], [1.358, 6.4, 16.195], [-3.448, 5.021, 16.233], [-5.035, 6.704, 16.968], [-9.815, 5.371, 16.851], [0.713, 4.07, 16.97], [-4.127, 2.7, 16.914], [-7.531, 5.976, 16.986], [3.052, 4.676, 16.925], [-1.828, 3.368, 16.89], [-2.709, 7.47, 17.06], [-4.587, 4.704, 18.334], [-5.484, 8.799, 18.25], [1.204, 2.006, 18.34], [0.217, 6.083, 18.319], [-7.046, 4.025, 18.284], [-8.04, 8.093, 18.335], [-1.33, 1.311, 18.334], [-2.258, 5.371, 18.336], [-3.891, 7.078, 19.108], [-8.71, 5.728, 19.055], [1.87, 4.386, 19.07], [-2.932, 3.014, 19.046], [-6.303, 6.424, 19.289], [-7.258, 10.496, 19.235], [-0.533, 3.682, 19.341], [-1.468, 7.762, 19.32], [-3.386, 5.038, 20.741], [-4.375, 9.146, 20.678], [-9.207, 7.778, 20.724], [1.408, 6.41, 20.755], [-5.789, 4.391, 20.919], [-6.803, 8.463, 20.887], [-0.066, 1.644, 21.015], [-0.988, 5.712, 21.022], [-2.674, 7.432, 21.599], [-7.448, 6.102, 21.649], [3.096, 4.724, 21.679], [-1.634, 3.354, 21.771], [-5.142, 6.75, 21.671], [-9.956, 5.39, 21.612], [0.646, 4.006, 21.804], [-4.152, 2.667, 21.61], [-2.167, 5.426, 23.162], [-6.929, 4.074, 22.988], [-7.958, 8.142, 23.039], [-1.187, 1.272, 23.242], [-4.648, 4.737, 23.127], [-5.676, 8.783, 22.98], [1.095, 1.96, 23.128], [0.169, 6.012, 23.14]]}}], "notes_on_the_results": {"notes": ["in its cell the two crystals have mixed, so the interface isn't abrupt: the barrier there is that of the mixed layer found, and not of the contact's own crystal and face, and the interface energy includes the heat of that reaction, as far as this thin cell and short search let it go", "the search could add or remove atoms at the chemical potentials given, as if from a reservoir, and the interface energy includes what that gained; had the two crystals been their only source, with pure elements left over, the same cells would give −0.16 J/m², or less if those elements reacted in turn"]}, "run_times": ["structure search with the learned potential PET-MAD, 2 runs (219 to 272 atoms): 1,180 to 1,557 s each on 16 vCPUs (AMD EPYC).", "r²SCAN relaxation in our DFT code (219 atoms): 535 s on 16 vCPUs (AMD EPYC).", "r²SCAN single point in our DFT code (219 atoms): 2,313 s on 16 vCPUs (Intel Xeon)."]}